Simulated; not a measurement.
{"formula": "Zr2Te4O11Cl2", "space_group": "P-1", "property": "effective masses", "method": {"name": "r²SCAN+rVV10 without spin–orbit coupling or phonons, as the bare bands' conductivity masses, averaged over each edge's carriers at 300 K", "program": "The DFT code and BoltzTraP2 26.3.1", "known_error": "In our tests against HSE06 with spin–orbit coupling, r²SCAN's mean masses were 8% off for the electrons of 12 semiconductors and 13% off for the holes of nine, which were mostly too light."}, "notes": ["A carrier's mass is the harmonic mean over directions.", "The distance to the next band is the least at one k-point, among the states within 0.1 eV of the edge.", "Spin–orbit coupling on its heavy atoms can change the masses markedly.", "Coordinates of k are in the reciprocal axes of the conventional cell.", "The remaining notes are on the crystal's structure and ground state.", "The gap in r²SCAN+rVV10 is typically 20 to 30% too narrow, by our tests."], "caution": "Some of these results are doubtful; see the notes after them.", "values": {"electron_mass_mₑ": 1.8, "electron_masses_by_direction_mₑ": {"at 9° from [101]": 1.3, "at 10° from [1−1−1]": 1.7, "at 9° from [110]": 3.1}, "electron_mass_within_layers_mₑ": 1.9, "electron_density_of_states_mass_mₑ": 3.7, "effective_density_of_conduction_states_at_300_K_per_cm3": 1.8e+20, "conduction_bottom_at": "near k = (0.08, −0.04, 0.43)", "distance_to_the_next_conduction_band_eV": 0.02, "hole_mass_mₑ": 1.0, "hole_masses_by_direction_mₑ": {"at 20° from [101]": 0.58, "at 7° from [1−1−1]": 1.3, "at 17° from [110]": 2.0}, "hole_mass_within_layers_mₑ": 0.91, "hole_density_of_states_mass_mₑ": 1.1, "effective_density_of_valence_states_at_300_K_per_cm3": 2.8e+19, "valence_top_at": "zone-boundary point k = (0.5, 0, −0.5)", "distance_to_the_next_valence_band_eV": 0.22}, "structure": {"cell": {"a": 7.81, "b": 9.304, "c": 10.255, "alpha": 110.14, "beta": 107.62, "gamma": 98.93}, "sites": [["Zr", "2i", 0.1136, 0.3889, 0.3808], ["Zr", "2i", 0.3753, 0.1099, 0.1091], ["Te", "2i", 0.0148, 0.2705, 1.0014], ["Te", "2i", 0.2194, 0.0282, 0.7363], ["Te", "2i", 0.2554, 0.5006, 0.7919], ["Te", "2i", 0.483, 0.771, 0.4692], ["Cl", "2i", 0.1031, 0.8816, 0.3716], ["Cl", "2i", 0.3672, 0.6078, 0.1083], ["O", "2i", 0.0704, 0.8272, 0.6773], ["O", "2i", 0.0691, 0.6055, 0.8316], ["O", "2i", 0.1089, 0.4905, 0.6], ["O", "2i", 0.1765, 0.1381, 0.9173], ["O", "2i", 0.1728, 0.9114, 0.0553], ["O", "2i", 0.1836, 0.2597, 0.1773], ["O", "2i", 0.2917, 0.5907, 0.4141], ["O", "2i", 0.3242, 0.3256, 0.5122], ["O", "2i", 0.415, 0.0116, 0.8923], ["O", "2i", 0.4419, 0.6762, 0.837], ["O", "2i", 0.4889, 0.1333, 0.3302]], "relaxed_in": "r²SCAN+rVV10", "starting_structure": "a measured one from the Crystallography Open Database"}, "ground_state": {"method": "r²SCAN+rVV10", "program": "dft", "energy_above_hull_meV_per_atom": 0, "magnetic_order": "none"}, "notes_on_the_results": {"notes": ["HSE06 puts the conduction bottom near k = (0.25, 0.16, 0.3), so the electrons' masses may differ from these."]}, "run_times": {"this_property": ["r²SCAN+rVV10 single point with band energies, 6 runs (38 atoms, 18 k-points): from 10 s (bands at 1 k-point) to 75 s (bands at 320 k-points) on 16 vCPUs (AMD EPYC), summing to 4.8 min.", "BoltzTraP2, band interpolation and Boltzmann transport (38 atoms, 8 bands, 554 irreducible k-points): 6 s on 4 vCPUs (Intel Xeon).", "Together these used 78 vCPU-minutes."]}}